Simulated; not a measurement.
{"material": "amorphous Si₆₀C₄₀ at 2.266 g/cm³", "nominal_atomic_percent": {"C": 40.0, "Si": 60.0}, "how_its_cells_were_made": "Learned potentials (NEPs) cooled 6 melts of about 100 atoms (starting temperature 3200 to 3500 K) at 28 to 470 K/ps, at the stated density. Of several coolings of each, the amorphous one of lowest energy was annealed by the learned potential PET-MAD. The amorphous ones were 5 from the NEP fitted to PBEsol. VASP, in r²SCAN+rVV10 without spin, then relaxed each glass's atoms at 0 K. Springs hindered gas molecules from forming while it was hot. The density is an input. So fast a quench leaves far more dangling bonds than a real film has, and the composition may really crystallise or unmix.", "remarks": ["Some of these results are doubtful; see the notes after them."], "cell": "Number 3 of 3. One cell's values scatter about the glass's.", "atoms_in_the_cell": {"C": 40, "Si": 60}, "structure": {"method": "A learned potential's quench, last relaxed in r²SCAN+rVV10 by our DFT code.", "cubic_cell_side_angstrom": 11.664, "positions_angstrom": {"C": [[0.69, 2.87, 1.52], [11.52, 7.32, 4.17], [2.64, 0.05, 9.57], [7.68, 2.66, 6.89], [4.73, 1.34, 2.5], [0.96, 2.67, 4.29], [6.17, 0.49, 5.09], [2.01, 8.91, 11.07], [8.44, 9.43, 9.65], [4.15, 10.44, 0.63], [10.64, 5.02, 2.83], [8.04, 0.47, 2.52], [5.47, 2.32, 9.59], [9.26, 11.65, 5.58], [0.36, 1.79, 10.33], [7.53, 2.7, 3.98], [1.91, 9.29, 2.68], [9.28, 3.05, 9.68], [6.97, 9.6, 6.74], [11.11, 9.06, 0.47], [11.17, 11.48, 2.65], [1.19, 11.53, 0.64], [10.12, 2.12, 3.52], [5.51, 10.6, 9.44], [9.84, 8.67, 6.83], [4.66, 2.63, 6.9], [10.92, 11.12, 8.51], [7.9, 0.37, 8.89], [3.03, 0.66, 5.28], [2.54, 3.61, 8.94], [11.36, 8.08, 8.92], [9.32, 2.96, 0.82], [9.66, 0.15, 11.41], [10.89, 5.05, 11.19], [6.13, 4.97, 8.0], [6.44, 0.9, 0.04], [0.63, 1.58, 7.39], [1.19, 6.61, 1.39], [3.34, 1.89, 0.08], [8.76, 6.46, 9.25]], "Si": [[6.04, 3.15, 7.92], [1.25, 8.38, 1.18], [9.41, 8.09, 8.75], [10.6, 3.67, 4.32], [8.68, 2.28, 2.47], [0.71, 5.86, 2.94], [0.85, 0.47, 9.01], [9.55, 7.97, 0.81], [8.66, 9.73, 5.83], [3.75, 10.47, 8.65], [10.0, 6.88, 2.96], [2.16, 5.61, 9.42], [3.56, 2.13, 9.88], [1.84, 3.68, 2.88], [8.76, 1.95, 8.23], [6.29, 0.63, 9.87], [10.71, 4.42, 9.39], [10.51, 0.78, 7.17], [7.69, 9.3, 11.5], [8.25, 3.81, 11.17], [7.6, 5.97, 8.01], [5.75, 10.4, 5.51], [8.15, 3.8, 5.38], [1.43, 1.69, 0.23], [3.37, 8.24, 9.93], [6.13, 2.8, 11.38], [1.74, 2.01, 5.88], [8.03, 8.03, 4.11], [0.74, 6.13, 11.35], [10.81, 4.03, 1.16], [0.32, 8.31, 10.61], [0.97, 8.85, 4.33], [5.71, 8.71, 3.91], [3.14, 3.52, 7.1], [4.81, 5.82, 7.17], [0.08, 1.73, 2.9], [5.26, 9.44, 11.0], [3.53, 10.67, 6.28], [11.21, 9.47, 7.73], [2.48, 10.7, 11.27], [7.93, 11.58, 0.72], [7.75, 1.28, 5.59], [8.4, 6.14, 5.8], [3.37, 0.34, 3.45], [7.12, 10.27, 8.5], [3.79, 9.81, 2.51], [10.64, 7.05, 5.99], [11.05, 10.93, 0.76], [6.33, 7.8, 6.19], [6.43, 1.23, 3.39], [9.66, 0.32, 3.71], [4.12, 2.92, 1.5], [9.34, 11.07, 9.7], [1.35, 11.11, 2.45], [10.16, 1.92, 10.99], [4.68, 1.17, 5.96], [4.73, 0.56, 0.78], [0.08, 6.33, 8.17], [9.18, 6.03, 11.04], [0.74, 2.95, 8.86]]}}, "density": {"method": "It's an input.", "g_per_cm3": 2.27}, "pressure": {"method": "The static pressure at that density, in r²SCAN+rVV10 by our DFT code.", "known_error": "It was within 1.5 GPa of VASP's in 19 films. It depends on the quench, and isn't a prediction of a deposited film's stress.", "gpa": -7.1}, "thermal_conductivity": {"method": "Calculated by the harmonic theory of Allen and Feldman, in r²SCAN+rVV10 without spin, by our plane-wave PAW DFT code. That relaxed the cell's atoms again at its volume, to 0.003 eV/Å, and found its force constants by perturbation theory, at 500 eV and the k-point (¼, ¼, ¼). They were interpolated to 4×4×4 wavevectors. The long-ranged forces of the Born charges are left out in this cell, where the filled and empty levels at that k-point, which may be a defect's, lie within 0.5 eV, and the levels there are smeared by 0.05 eV. A mode's diffusivity sums its couplings to the others by the heat flux, and we gave that sum's delta function a Gaussian's standard deviation of 1.4 meV, which is four spacings of the lower half of the modes. The modes have Bose–Einstein statistics, and the structure is frozen at every temperature. Anharmonicity, the long free paths of sound waves, any electrons' heat and a film's interfaces are left out.", "known_error": "It failed its check, and can read far too low. For 17 films of silicon nitride, silicon and carbon at room temperature, it gave a median 0.7 of the measured value, and 0.4 to 1.0 for eight in ten. It told them apart no better than one constant does. Hydrogenated silicon came out at a third of the measured value, and a bulk diamond-like carbon at under a tenth. Three carbon films read 0.8 to 1.5 at room temperature, and 0.4 to 0.9 at 100 K.", "cautions": ["Some of these results are doubtful; see the notes after them."], "at_300_k_w_per_m_k": 0.783, "along_x_y_and_z_at_300_k_w_per_m_k": [0.818, 0.751, 0.781], "by_temperature_w_per_m_k": {"100 K": 0.365, "150 K": 0.542, "200 K": 0.658, "250 K": 0.733, "300 K": 0.783, "400 K": 0.842, "500 K": 0.874, "600 K": 0.892}, "notes_on_the_results": {"cautions": ["In this cell, halving or doubling the Gaussian changes the value at 100 K by 14%."]}}, "notes_on_the_results": {"remarks": ["1 of the 6 melts ended with crystallites or stacked layers, and is left out.", "At this density 2 of the 6 melts ended with a large hole, or with no network that runs through the cell in all three directions, and are left out.", "The cells that count have small voids, as 4% of their volume lies over 2.5 Å from any atom."]}, "run_times": ["r²SCAN+rVV10 relaxation, perturbation theory and Allen–Feldman sums in our DFT code (100 atoms): 664 s on 16 vCPUs (AMD EPYC)."]}